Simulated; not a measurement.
{"formula": "CaRhSn2", "space_group": "Cmcm", "property": "surface energy and work function", "of": {"face": "(0 1 0)", "termination": "Ca, with 2 Sn at 0.86 Å beneath it as cut"}, "method": {"name": "r²SCAN on a slab", "program": "dft", "known_error": "In our r²SCAN tests, work functions were 0.2 eV too low on average and up to 0.7 (37 faces of 16 crystals), and five elements' mean surface energies within 21% of measurement; compounds' are untested."}, "notes": ["The surface stress is rough: in our test on one face of a metal, it went from 0.8 to 1.9 N/m with the mesh and the thickness.", "The cut breaks 24.5 Ca–Sn (3.52 Å), 6.1 Ca–Rh (3.01 Å) and 6.1 Sn–Sn (3.25 Å) bonds per nm², for the two new faces together.", "The slab is bare and stoichiometric. A learned potential (PET-OMat) chose its cut and starting positions, from which r²SCAN relaxed it. A reconstruction may have been missed, and no other thickness was tried.", "The values leave out spin–orbit coupling."], "structure": {"cell": {"a": 4.374, "b": 10.904, "c": 7.451}, "sites": [["Ca", "4c", 0, 0.0665, 0.25], ["Rh", "4c", 0, 0.7905, 0.25], ["Sn", "8f", 0, 0.3545, 0.0476]], "relaxed_in": "r²SCAN", "starting_structure": "a calculated one from the Materials Project", "slab": {"atoms": 24, "thickness_A": 16.4, "surface_cell": {"a": 4.37, "b": 7.45, "gamma": 90.0}}}, "values": {"surface_energy_J_per_m2": 0.71, "work_function_eV": 2.99, "tensile_surface_stress_averaged_over_directions_N_per_m": 0.7, "outer_atoms_move_out_from_slab_middle_A": {"Ca": -0.2}}, "ground_state": {"method": "r²SCAN", "program": "dft", "energy_above_hull_meV_per_atom": 0, "magnetic_order": "none"}, "run_times": {"this_property": ["The learned potential PET-OMat, first guess at the structure, which DFT may not use (8 atoms): 18 s on 4 vCPUs (Intel Xeon).", "The learned potential PET-OMat, screening and relaxations of candidate slabs, 3 runs (at most 112 atoms): from 29 s (1 face) to 2.2 min (14 faces) on 16 vCPUs, summing to 3.2 min.", "r²SCAN relaxation in a fixed cell (24 atoms, 45 k-points, cell with vacuum, 4 steps): 92 s on 4 vCPUs (Intel Xeon 6975P-C).", "r²SCAN relaxation in a fixed cell, 2 runs (cell with vacuum): 27 s (16 atoms, 81 k-points, 4 steps) and 56 s (40 atoms, 20 k-points, 7 steps) on 16 vCPUs (Intel Xeon).", "r²SCAN single point, 2 runs: 33 s (8 atoms, 1,248 k-points) and 2.8 min (24 atoms, 104 k-points, cell with vacuum) on 4 vCPUs.", "r²SCAN single point, 4 runs: from 17 s (8 atoms, 1,200 k-points) to 61 s (16 atoms, 169 k-points, cell with vacuum) on 16 vCPUs (Intel Xeon), summing to 2.4 min.", "Together these used 2.2 vCPU-hours.", "These runs were for 3 cuts of its faces together."]}}